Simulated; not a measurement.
{"formula": "Ca4PdAg2", "space_group": "R-3m", "property": "relaxed structure and formation energy", "method": {"name": "r²SCAN", "program": "dft", "known_error": "On alloys and other crystals with few anions or none in our tests, it missed measured formation enthalpies by 0.05 eV per atom and volumes by 1.5% on average. Its competing phases and elements may have used any of our builds. Put on one zero, their energies agreed within 0.13 meV per atom in nine of ten, but about one magnetic run in fifty ended in another state."}, "notes": ["A learned potential took the relaxation's first steps, and DFT finished it. No distortion of lower symmetry was looked for, except any that an order of spins or orbitals brings, so the crystal may be unstable against one.", "The hull is built from a list of measured and predicted phases of these elements, in the same method. Most of those were relaxed by a learned potential and then loosely by DFT, which in a few left the potential's cell as it was.", "In our tests the cohesive energies of 22 transition metals missed by 0.4 eV per atom on average, and a compound carries its elements' errors in proportion.", "The states at the Fermi level are averaged over about 0.1 eV.", "A label such as Ca1 counts that element's sites, in the structure's order.", "The formation energy is relative to fcc Ca, fcc Pd (ferromagnetic in r²SCAN, unlike the real metal; the moments lower that metal by about 10 meV per Pd atom) and fcc Ag.", "Our list of phases has no other structure of this formula, so none was compared."], "values": {"formation_energy_eV_per_atom": -0.337, "energy_above_hull_meV_per_atom": 75, "cohesive_energy_eV_per_atom": 2.93, "band_gap_eV": 0.0, "states_at_fermi_level_per_eV_per_atom": 0.5, "unenhanced_sommerfeld_coefficient_mJ_per_K2_per_mol_of_atoms": 1.19, "density_g_per_cm3": 4.2, "volume_Å3_per_atom": 27.27, "magnetic_order": "none", "dimensions_of_bonding": 3, "is_polar": false, "nearest_neighbours_Å": {"Ca–Ag": 3.08, "Ca–Pd": 3.11}, "neighbours": {"Ca1": "1 Pd at 3.11 Å, 4 Ag (3 at 3.12 and 1 at 3.24 Å) and 6 Ca (3 at 3.63 and 3 at 3.69 Å)", "Ca2": "4 Ag (1 at 3.08 and 3 at 3.15 Å), 3 Pd at 3.11 Å and 6 Ca (3 at 3.56 and 3 at 3.63 Å)", "Pd": "8 Ca at 3.11 Å and 6 Ag at 3.62 Å", "Ag": "8 Ca at 3.08 to 3.24 Å and 3 Pd at 3.62 Å"}, "lowest_mixture_of_other_formulas": [{"formula": "Ca5Pd2Ag", "space_group": "I4/mcm", "share_of_atoms": 0.571, "formation_energy_eV_per_atom": -0.491, "structure_is_from": "Alexandria"}, {"formula": "CaAg", "space_group": "Cmcm", "share_of_atoms": 0.429, "formation_energy_eV_per_atom": -0.306, "structure_is_from": "the Materials Project"}], "energy_above_that_mixture_meV_per_atom": 75}, "structure": {"cell": {"a": 5.112, "c": 25.302}, "sites": [["Ca", "6c", 0, 0, 0.1228], ["Ca", "6c", 0, 0, 0.3726], ["Pd", "3a", 0, 0, 0], ["Ag", "6c", 0, 0, 0.2507]], "relaxed_in": "r²SCAN", "before_relaxation": {"source": "a calculated one from the Alexandria database", "space_group": "R-3m", "cell": {"a": 5.168, "c": 25.236}, "sites": [["Ca", "6c", 0, 0, 0.1226], ["Ca", "6c", 0, 0, 0.3727], ["Pd", "3a", 0, 0, 0], ["Ag", "6c", 0, 0, 0.2502]]}}, "notes_on_the_results": {"notes": ["No lower state came from starting with parallel or opposed spins."]}, "run_times": {"relaxation_and_ground_state": ["The learned potential PET-MAD, first guess at the structure, which DFT may not use (7 atoms): 14 s on 4 vCPUs (AMD EPYC).", "r²SCAN single point, 11 runs: from 8 s (7 atoms, 196 k-points, light settings) to 28 s (14 atoms, 98 k-points, spin-polarised, light settings) on 4 vCPUs (AMD EPYC), summing to 2.8 min.", "r²SCAN relaxation (7 atoms, 242 k-points, 5 steps): 18 s on 4 vCPUs (AMD EPYC).", "r²SCAN single point with band energies (7 atoms, 256 k-points, bands at 150 k-points): 8 s on 16 vCPUs (AMD EPYC).", "Together these used 15 vCPU-minutes."]}}